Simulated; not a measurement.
{"series": "Wet etching by HF, with 3 further water molecules: SiF with three bridges to a siloxane cage", "what_changes": "the cage", "about": "These values are gathered from the members' own records, and the series may have further members that aren't given here. A pair of members is compared in the methods that have both. The methods disagree on it if two put it in opposite orders, each by more than any stated margin, and it's otherwise too close to tell if one is within that margin. Signs are counted likewise. A percentage is null where the mean size is within the margin. Agreement between methods doesn't show that they're right.", "quantities": [{"quantity": "the free-energy barrier at 25 °C, in kJ/mol, as the largest rise from the separate reactants, their complex or an intermediate", "methods_and_checks": ["Each cluster is a free molecule, whose name gives the bond that breaks after a dash, or as atoms 1 and 2 of its SMILES, and one step's rate isn't a film's etch rate. The functionals' values are def2-TZVPD single points by PySCF 2.15.1, in SMD water unless another continuum is named, on B3LYP-D4's structures, which a learned potential proposed, and with B3LYP-D4's vibrations. Any CCSD(T) is Psi4 1.11's DLPNO, with MP2's correction to the basis limit and ωB97M-V's solvation. The separate reactants are the cluster alone, and the etchant with its waters, each at 1 mol/L but for water, which is pure. Every method's barrier is along the path whose top is the lowest found by ωB97M-V, though it may start from a minimum beside that path, and every method's highest free energy is on that same path, which needn't be the lowest by the other methods. These calculations missed their check against measurements. ωB97M-V's barriers are 13 kJ/mol (17%) off on average for molecules in water, and order 49 of 53 clearly different pairs rightly, but its differences are about as far off as the measured ones are large. Against films' etch rates it's 27 kJ/mol (30%) off for Si, Ge and their compounds, and 44 (54%) too low for metals' oxides. It orders only 24 of 35 clear pairs of films rightly, and wrongly makes nitride faster than silica in dilute HF, and Ge slower than Si in H₂O₂."], "members": [{"member": "SiF–O at a corner of the cage Si₄O₆, whose other corners bear H", "note": "Associative.", "ωB97M-V": 37.7, "PBE0-D3(BJ)": 39.6, "r²SCAN-D4": 34.9, "LC-ωPBE-D3(BJ)": 38.8, "ωB97M-V in C-PCM": 43.0}, {"member": "SiF–O at a corner of the prism Si₆O₉, on the edge between its two triangles, whose other corners bear H", "note": "Associative.", "ωB97M-V": 50.1, "PBE0-D3(BJ)": 56.0, "r²SCAN-D4": 46.2, "LC-ωPBE-D3(BJ)": 51.0}, {"member": "SiF–O at a bridgehead of the cage Si(OSiH₂O)₃SiH", "note": "Associative.", "ωB97M-V": 55.7, "PBE0-D3(BJ)": 60.4, "r²SCAN-D4": 53.1, "LC-ωPBE-D3(BJ)": 57.5, "ωB97M-V in C-PCM": 63.7}, {"member": "SiF–O at a corner of the cube Si₈O₁₂, whose other corners bear H", "note": "Associative.", "ωB97M-V": 64.3, "PBE0-D3(BJ)": 67.5, "r²SCAN-D4": 58.0, "LC-ωPBE-D3(BJ)": 65.7, "ωB97M-V in C-PCM": 77.7}]}, {"quantity": "the path's highest free energy above the separate reactants at 25 °C, in kJ/mol", "methods_and_checks": ["Each cluster is a free molecule, whose name gives the bond that breaks after a dash, or as atoms 1 and 2 of its SMILES, and one step's rate isn't a film's etch rate. The functionals' values are def2-TZVPD single points by PySCF 2.15.1, in SMD water unless another continuum is named, on B3LYP-D4's structures, which a learned potential proposed, and with B3LYP-D4's vibrations. Any CCSD(T) is Psi4 1.11's DLPNO, with MP2's correction to the basis limit and ωB97M-V's solvation. The separate reactants are the cluster alone, and the etchant with its waters, each at 1 mol/L but for water, which is pure. Every method's barrier is along the path whose top is the lowest found by ωB97M-V, though it may start from a minimum beside that path, and every method's highest free energy is on that same path, which needn't be the lowest by the other methods. These calculations missed their check against measurements. ωB97M-V's barriers are 13 kJ/mol (17%) off on average for molecules in water, and order 49 of 53 clearly different pairs rightly, but its differences are about as far off as the measured ones are large. Against films' etch rates it's 27 kJ/mol (30%) off for Si, Ge and their compounds, and 44 (54%) too low for metals' oxides. It orders only 24 of 35 clear pairs of films rightly, and wrongly makes nitride faster than silica in dilute HF, and Ge slower than Si in H₂O₂."], "members": [{"member": "SiF–O at a corner of the cage Si₄O₆, whose other corners bear H", "ωB97M-V": 37.7, "PBE0-D3(BJ)": 39.6, "r²SCAN-D4": 34.9, "LC-ωPBE-D3(BJ)": 38.8, "ωB97M-V in C-PCM": 43.0}, {"member": "SiF–O at a corner of the prism Si₆O₉, on the edge between its two triangles, whose other corners bear H", "ωB97M-V": 50.1, "PBE0-D3(BJ)": 56.0, "r²SCAN-D4": 46.2, "LC-ωPBE-D3(BJ)": 51.0}, {"member": "SiF–O at a bridgehead of the cage Si(OSiH₂O)₃SiH", "ωB97M-V": 55.7, "PBE0-D3(BJ)": 60.4, "r²SCAN-D4": 53.1, "LC-ωPBE-D3(BJ)": 57.5, "ωB97M-V in C-PCM": 63.7}, {"member": "SiF–O at a corner of the cube Si₈O₁₂, whose other corners bear H", "ωB97M-V": 64.3, "PBE0-D3(BJ)": 67.5, "r²SCAN-D4": 58.0, "LC-ωPBE-D3(BJ)": 65.7, "ωB97M-V in C-PCM": 77.7}]}, {"quantity": "the free energy of the whole reaction with the neutral reagent, between separate molecules with no explicit water at 25 °C, in kJ/mol", "methods_and_checks": ["Each cluster is a free molecule, whose name gives the bond that breaks after a dash, or as atoms 1 and 2 of its SMILES, and one step's rate isn't a film's etch rate. The functionals' values are def2-TZVPD single points by PySCF 2.15.1, in SMD water unless another continuum is named, on B3LYP-D4's structures, which a learned potential proposed, and with B3LYP-D4's vibrations. Any CCSD(T) is Psi4 1.11's DLPNO, with MP2's correction to the basis limit and ωB97M-V's solvation. The separate reactants are the cluster alone, and the etchant with its waters, each at 1 mol/L but for water, which is pure.", "Against eight measured equilibria, ωB97M-V's net reactions are 28 kJ/mol (109%) too favourable for the four in which HF replaces a borate's OH, and 6 (47%) off on average for the rest.", "Against the NBS tables (Wagman et al., J. Phys. Chem. Ref. Data 11, Suppl. 2, 1982), ωB97M-V in SMD hydrates a lone HF 14 kJ/mol (43%) too weakly, and a water 4 kJ/mol (16%) too strongly, which by itself makes the side with HF too high."], "members": [{"member": "SiF–O at a corner of the cage Si₄O₆, whose other corners bear H", "ωB97M-V": -80.3, "PBE0-D3(BJ)": -82.3, "r²SCAN-D4": -89.4, "LC-ωPBE-D3(BJ)": -77.5, "CCSD(T)": -84.5, "ωB97M-V in C-PCM": -78.8}, {"member": "SiF–O at a corner of the prism Si₆O₉, on the edge between its two triangles, whose other corners bear H", "ωB97M-V": -12.4, "PBE0-D3(BJ)": -12.5, "r²SCAN-D4": -17.9, "LC-ωPBE-D3(BJ)": -7.9, "CCSD(T)": -13.9, "ωB97M-V in C-PCM": -9.3}, {"member": "SiF–O at a bridgehead of the cage Si(OSiH₂O)₃SiH", "ωB97M-V": -11.8, "PBE0-D3(BJ)": -8.2, "r²SCAN-D4": -17.0, "LC-ωPBE-D3(BJ)": -6.3, "CCSD(T)": -9.9, "ωB97M-V in C-PCM": -9.5}, {"member": "SiF–O at a corner of the cube Si₈O₁₂, whose other corners bear H", "ωB97M-V": 0.3, "PBE0-D3(BJ)": 0.3, "r²SCAN-D4": -5.8, "LC-ωPBE-D3(BJ)": 4.7, "ωB97M-V in C-PCM": 3.7}], "agreement": {"margin": 4.0, "all methods": {"on_each_member's_sign": {"agree": 3, "disagree": 1}, "on_each_pair's_order": {"agree": 5, "disagree": 0, "too_close_to_tell": 1}}, "PBE0-D3(BJ) against ωB97M-V": {"on_each_member's_sign": {"agree": 3, "disagree": 0, "too_close_to_tell": 1}, "on_each_pair's_order": {"agree": 5, "disagree": 0, "too_close_to_tell": 1}, "mean_difference": 0.375, "mean_absolute_difference_as_percent_of_the_mean_size": 5.4, "mean_absolute_difference_in_changes_between_members_as_percent_of_their_mean_size": 7.0}, "r²SCAN-D4 against ωB97M-V": {"on_each_member's_sign": {"agree": 3, "disagree": 0, "too_close_to_tell": 1}, "on_each_pair's_order": {"agree": 5, "disagree": 0, "too_close_to_tell": 1}, "mean_difference": -6.48, "mean_absolute_difference_as_percent_of_the_mean_size": 24.7, "mean_absolute_difference_in_changes_between_members_as_percent_of_their_mean_size": 5.1}, "LC-ωPBE-D3(BJ) against ωB97M-V": {"on_each_member's_sign": {"agree": 3, "disagree": 0, "too_close_to_tell": 1}, "on_each_pair's_order": {"agree": 5, "disagree": 0, "too_close_to_tell": 1}, "mean_difference": 4.3, "mean_absolute_difference_as_percent_of_the_mean_size": 16.4, "mean_absolute_difference_in_changes_between_members_as_percent_of_their_mean_size": 3.4}, "ωB97M-V in C-PCM against ωB97M-V": {"on_each_member's_sign": {"agree": 3, "disagree": 0, "too_close_to_tell": 1}, "on_each_pair's_order": {"agree": 5, "disagree": 0, "too_close_to_tell": 1}, "mean_difference": 2.58, "mean_absolute_difference_as_percent_of_the_mean_size": 9.8, "mean_absolute_difference_in_changes_between_members_as_percent_of_their_mean_size": 2.7}, "CCSD(T) against ωB97M-V": {"on_each_member's_sign": {"agree": 3, "disagree": 0}, "on_each_pair's_order": {"agree": 2, "disagree": 0, "too_close_to_tell": 1}, "mean_difference": -1.27, "mean_absolute_difference_as_percent_of_the_mean_size": 7.3, "mean_absolute_difference_in_changes_between_members_as_percent_of_their_mean_size": 8.9}}}]}